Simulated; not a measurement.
{"formula": "Ru5CuGa6", "space_group": "Immm", "property": "orbital make-up of the electronic states", "method": {"name": "r²SCAN, with Löwdin's projections of the states", "program": "our DFT code", "known_error": "In our tests on 61 crystals, our DFT code and VASP agreed within 0.05 eV on a centre and 1 point on a share nine times in ten, but another choice of orbitals often changes a share by 10 to 60% of itself, and typically moves a centre by 0.1 eV, or by 0.3 for an early metal's d and 0.7 for a metal's p."}, "notes": ["Our DFT code projects the states on free atoms' orbitals, made orthogonal by Löwdin's method, and our own script averages over energy, so counts and shares are approximate.", "A shell's centre is the mean energy of the middle 80% of its filled states, over all its element's atoms, and its marks are the means around their 10% and 90% points. Its count includes its share of the bonds, so a formally empty shell has one too.", "Energies are from the Fermi level, and states are counted down to −12 eV, or −17 for Ga 4s and Ga 4p. A shell may have gaps between its marks, so its centre is a mean and needn't be a level. Weight in a distant band can pull a mark far out, and the centre too.", "Densities of states are of both spins, and are converged to about 5%, except beside narrow peaks and in dips. Those at the Fermi level are averaged over about 0.1 eV, so beside a steep edge they take in its tail.", "The rest of the states lies in shells that aren't named, such as most elements' outer s, or in no orbital, as between the atoms. Most metals' empty p shells aren't projected on, so their neighbours' counts and shares take in part of that weight."], "structure": {"cell": {"a": 4.205, "b": 6.071, "c": 12.63}, "sites": [["Ru", "2a", 0, 0, 0], ["Ru", "4i", 0, 0, 0.3473], ["Ru", "4j", 0.5, 0, 0.1702], ["Cu", "2d", 0.5, 0, 0.5], ["Ga", "4h", 0, 0.266, 0.5], ["Ga", "8l", 0, 0.2434, 0.17]], "relaxed_in": "r²SCAN", "starting_structure": "a calculated one from the Alexandria database"}, "values": {"filled_shells": {"Ru 4d": {"electrons_per_atom": 7.5, "centre_eV": -2.11, "lower_mark_eV": -5.1, "upper_mark_eV": -0.5}, "Cu 3d": {"electrons_per_atom": 9.7, "centre_eV": -3.32, "lower_mark_eV": -4.4, "upper_mark_eV": -2.2}, "Ga 4s": {"electrons_per_atom": 1.0, "centre_eV": -7.53, "lower_mark_eV": -9.8, "upper_mark_eV": -4.5}, "Ga 4p": {"electrons_per_atom": 2.0, "centre_eV": -4.14, "lower_mark_eV": -8.2, "upper_mark_eV": -1.3}}, "states_at_the_fermi_level_per_eV_per_atom": 0.34, "mean_states_per_eV_per_atom_in_ranges_from_the_fermi_level": {"−1.5 to 0 eV": 1.02, "−0.3 to 0 eV": 0.53, "0 to 0.3 eV": 0.27, "0 to 1.5 eV": 0.27}, "shares_at_the_fermi_level_percent": {"Ru 4d": 73, "Ga 4p": 17, "Cu 3d": 3, "Ga 4s": 1, "the rest": 6}, "states_at_the_fermi_level_per_eV_per_atom_of_its_element": {"Ru 4d": 0.6, "Cu 3d": 0.12, "Ga 4s": 0.01, "Ga 4p": 0.11}}, "ground_state": {"method": "r²SCAN", "program": "our DFT code", "energy_above_hull_meV_per_atom": 0, "magnetic_order": "none"}, "notes_on_the_results": {"notes": ["Within 1.5 eV of the Fermi level the density of states, per eV and atom and averaged over about 0.1 eV, is highest (1.25) at −0.60 eV. It stays above half of that from −1.98 to −0.23 eV, which reaches beyond those 1.5 eV. Within 1.5 eV of the Fermi level it is lowest (0.15) at +0.85 eV."]}, "run_times": {"this_property": ["Our DFT code, r²SCAN single point with density of states (12 atoms, 9×9×9 k-mesh, 17×17×17 k-mesh for the density of states): 73 s on 16 vCPUs (AMD EPYC)."]}}